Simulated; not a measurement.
{"formula": "Ga1.25Rh0.75Se3", "space_group": "Cc", "property": "random alloy", "of": {"alloy": "(Ga1-xRhx)2Se3", "x": 0.375}, "method": {"name": "r²SCAN on a special quasirandom cell of 60 atoms, at 0 K and without the entropy of mixing", "program": "The DFT code, and icet 4.0 for the arrangement", "known_error": "We have no test on such alloys, and in our tests on eight alloys of two metals, the mixing energy missed the measured or fitted one by 17 meV per atom on average, and by 48 in Cu–Au."}, "notes": ["Spin–orbit coupling is left out, though it is strong on Rh, and can change or remove the moments, and with them the order and any gap.", "The distances are means over each shared site's 4 nearest atoms in the structure that is given, and leave out any bond that the cell has formed since.", "Rh is spread evenly over 2 kinds of site, though real atoms may prefer one.", "The formation energy is relative to α-Ga, fcc Rh and trigonal Se."], "caution": "Some of these results are doubtful; see the notes after them.", "structure": {"cell": {"a": 6.676, "b": 11.483, "c": 6.443, "beta": 105.99}, "sites": [[{"Ga": 0.625, "Rh": 0.375}, "4a", 0, 0.0829, 0], [{"Ga": 0.625, "Rh": 0.375}, "4a", 0.0322, 0.25, 0.4973], ["Se", "4a", 0.1425, 0.4181, 0.3541], ["Se", "4a", 0.1532, 0.2537, 0.8853], ["Se", "4a", 0.1726, 0.0793, 0.3819]], "relaxed_in": "r²SCAN", "starting_structure": "one between the relaxed Ga2Se3 and Rh2Se3, both begun in the structure of Ga2Se3, which is a measured one from the Crystallography Open Database"}, "values": {"mixing_energy_meV_per_atom": 98.7, "interaction_parameter_eV_per_shared_site": 1.052, "formation_energy_eV_per_atom": -0.421, "net_spin_moment_μB_per_atom": 0.01, "density_g_per_cm3": 5.61, "volume_Å3_per_atom": 23.74, "volume_above_vegards_law_percent": 1.4, "mean_lengths_of_the_given_structures_bonds_Å": {"Ga–Se": 2.43, "Rh–Se": 2.41}}, "ground_state": {"method": "r²SCAN", "program": "dft", "energy_above_hull_meV_per_atom": 221}, "notes_on_the_results": {"notes": ["The cell didn't keep the structure that is given, since its atoms moved up to 0.9 Å from their sites, so its values are those of a distorted form.", "The cell has no gap in r²SCAN, so HSE06 wasn't run.", "Rh2Se3 keeps this space group, but differs much from Ga2Se3 in its atoms' places or its cell's shape, and the mixing energy and Vegard's law are taken from that form.", "By a learned potential, Rh2Se3 would distort in this structure and gain 2 meV per atom. Its energy and volume leave that out, while the alloy's cell was free to distort, so the mixing energy may be too low, and the departure from Vegard's law may be the distortion's.", "Among measured and predicted phases the hull is of GaRhSe3 (Pnma) and Ga2Se3 (Cc), and lies 122 meV per atom below those end members.", "The mixing energy takes the end members on the cell's own k-points, and would be 98.7 meV per atom with them on their usual meshes. In our tests on small cells of metals, the k-points left errors of up to 4 meV per atom in the mixing energy.", "Neither end member was found to have moments, and the cell was started with parallel spins on Rh. Another cell, which was started without spin, gave a mixing energy of 98.9 meV per atom, at x = 0.375. No other start was tried, so a lower state may exist.", "Two Rh atoms in the cell lie only 2.85 Å apart, against 3.57 for the nearest two of Ga, so its values may be those of bonded pairs.", "The structure is the supercell's average, in Ga2Se3's symmetry, and the atoms lie up to 0.93 Å from its sites. A learned potential took the relaxation's first steps, and DFT finished it."]}, "run_times": {"this_property": ["r²SCAN single point, 2 runs (10 atoms): 22 s (36 k-points, spin-polarised) and 80 s (180 k-points) on 4 vCPUs.", "r²SCAN relaxation (10 atoms, 36 k-points, 5 steps): 20 s on 4 vCPUs (Intel Xeon 6975P-C).", "r²SCAN single point with band energies, 2 runs (10 atoms, 36 k-points): 6 s (bands at 5 k-points) and 14 s (bands at 68 k-points) on 4 vCPUs (AMD EPYC).", "The learned potential PET-MAD, first guess at the structure, which DFT may not use (10 atoms): 16 s on 4 vCPUs (AMD EPYC).", "r²SCAN single point, 5 runs (10 atoms): from 24 s (160 k-points, light settings) to 61 s (36 k-points, spin-polarised) on 4 vCPUs (Intel Xeon), summing to 3.0 min.", "r²SCAN single point, 16 runs: from 8 s (10 atoms, 162 k-points, spin-polarised, light settings) to 6.2 min (60 atoms, 80 k-points, spin-polarised) on 16 vCPUs, summing to 18 min.", "r²SCAN relaxation, 6 runs: from 6 s (10 atoms, 80 k-points, 5 steps) to 15 min (60 atoms, 36 k-points, spin-polarised, 7 steps) on 16 vCPUs, summing to 23 min.", "r²SCAN single point with band energies (10 atoms, 252 k-points, bands at 276 k-points): 42 s on 16 vCPUs (Intel Xeon).", "The learned potential PET-OMat, relaxations of the shaken end members, with the choice of their supercell (60 atoms): 3.8 min on 4 vCPUs (AMD EPYC).", "icet and the learned potential PET-OMat, search for a special quasirandom structure, and its relaxation to start DFT from (60 atoms): 2.1 min on 4 vCPUs (AMD EPYC).", "r²SCAN relaxation, unconverged, 2 runs (60 atoms, 36 k-points, 6 steps): 5.7 min and 16 min (spin-polarised) on 16 vCPUs (Intel Xeon).", "Together these used 18 vCPU-hours.", "Its runs, timed or not, include those on its pure end members."]}}